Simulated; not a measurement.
{"formula": "Eu3FeO6", "space_group": "Cmc2_1", "property": "refractive index and optical absorption", "method": {"name": "r²SCAN+U by independent particles, moved to HSE06's gap, without excitons, local fields, phonons or spin–orbit coupling", "program": "dft", "known_error": "We have no test on magnets, and in our tests on 54 other crystals with direct gaps over 1.2 eV, it missed the refractive index measured below the gap by 3% on average."}, "notes": ["Spin–orbit coupling, which is left out, splits a partly filled f shell, and may change the gap and this spectrum markedly.", "HSE06 can hold up moments and open a false gap in a compound that is really a metal, as many with one d electron or a mixed valence are.", "The onsets share the error of HSE06's gap. In our tests on 44 magnetic insulators of 3d metals, HSE06 missed the measured gap, mostly an edge of absorption, by 0.7 eV on average, and was usually too wide.", "Coordinates of k are in the reciprocal axes of the conventional cell.", "The remaining notes are on the crystal's structure and ground state.", "r²SCAN puts Eu's filled 4f levels too high, which narrows the gap of a compound of divalent Eu or closes it, and its volume can be 5% too small. It also binds trivalent Eu too weakly, by about 0.6 eV for each Eu atom beyond its usual error, in our test against measurement.", "Beside the open 4f shell of trivalent Ce, Eu or Yb, the gap in r²SCAN+U usually opens at the 4f levels, and was 4 to 8 times too narrow in our tests on five oxides.", "r²SCAN+U can choose the wrong magnetic order, or give one to a crystal that really has none."], "caution": "Some of these results are doubtful; see the notes after them.", "values": {"refractive_index_at_long_wavelengths": 2.06, "electronic_permittivity": 4.26, "refractive_index_at_589_nm": 2.15, "refractive_index_at_589_nm_by_polarisation": {"along a": 2.16, "along b": 2.1, "along c": 2.19}, "birefringence_at_long_wavelengths": 0.072, "birefringence_at_589_nm": 0.091, "abbe_number": 13, "onset_of_direct_absorption_at_1_per_μm_eV": 3.32, "onset_above_band_gap_eV": 0.13, "onset_of_direct_absorption_at_10_per_μm_eV": 3.39, "direct_absorption_at_589_nm_per_μm": 0, "efficiency_of_an_ideal_solar_cell_0.5_μm_thick_by_direct_absorption_percent": 2.1}, "structure": {"cell": {"a": 9.02, "b": 11.369, "c": 5.515}, "sites": [["Eu", "4a", 0, 0.1056, 0], ["Eu", "8b", 0.1928, 0.3937, 0.0394], ["Fe", "4a", 0, 0.3083, 0.5761], ["O", "4a", 0, 0.2851, 0.2377], ["O", "4a", 0, 0.4588, 0.7232], ["O", "8b", 0.155, 0.2363, 0.7551], ["O", "8b", 0.1602, 0.0155, 0.2713]], "relaxed_in": "r²SCAN+U (U = 2.5 eV on Fe)", "starting_structure": "a calculated one from the Materials Project"}, "ground_state": {"method": "r²SCAN+U", "program": "dft", "energy_above_hull_meV_per_atom": 2, "magnetic_order": "ferrimagnetic"}, "notes_on_the_results": {"notes": ["Every transition is moved up by 2.91 eV, which makes the least direct gap 3.22 eV, as in HSE06. The band gap in HSE06 is 3.19 eV, and without phonons nothing is absorbed between the two.", "The transition across r²SCAN+U's least direct gap, at the zone-boundary point k = (0, 1, 0), is forbidden or nearly so: its Kane energy 2|p|²/m is under 0.01 eV. No transition at that point up to 3.0 eV higher has a mean Kane energy of 1 eV.", "The polarisations' onsets lie close together: their spread, from where one reaches 1 per μm to where all do, is 0.04 eV.", "Up to 10 eV, the mean ε₂, smoothed by 0.1 eV, has peaks of 4.3 at 3.6 eV and 2.2 at 6.3 eV.", "Sunlight (AM1.5G) offers 1.1 mA/cm² above the band gap of 3.19 eV, of which a film 500 nm thick on a mirror, with no reflection at its front, absorbs 0.8. With only the radiative loss of a perfect absorber with that gap, a film's efficiency would be 2.1%. That is as uncertain as the absorption near the edge.", "The shift exceeds the gap that it corrects, so the strength of the absorption near the edge is uncertain. Where that absorption is strong, the index is uncertain too, even at long wavelengths. In a magnet one shift for all transitions is crude, and those within an ion's own shell, which colour many such crystals, are missing. r²SCAN+U misplaces the f levels of Eu, so the transitions from or to them are unreliable.", "The remaining notes are on the crystal's structure and ground state.", "Its Eu has a moment of about 6 μB, which marks it as trivalent, or nearly so. The real trivalent ion has no moment in its ground state, since its orbital moment, which is left out here, cancels its spin. r²SCAN+U also puts its one empty majority-spin 4f level at or just above the Fermi level, which closes any real gap or makes it far too narrow."]}, "run_times": {"this_property": ["HSE06 single point with band energies (20 atoms, 36 k-points, bands at 7 k-points, spin-polarised): 2.0 min on 16 vCPUs (AMD EPYC).", "r²SCAN+U single point with independent-particle optics (20 atoms, 128 k-points, 259 bands, k·p interpolation between the k-points, spin-polarised): 2.2 min on 16 vCPUs (AMD EPYC).", "r²SCAN+U single point with independent-particle optics (20 atoms, 128 k-points, 1 k-point for the optics, 106 empty bands, spin-polarised): 2.9 min on 16 vCPUs (AMD EPYC).", "Together these used 1.9 vCPU-hours."]}}